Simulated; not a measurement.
{"formula": "Rb2Na3TlI6", "space_group": "C2/m", "property": "Bader charges", "method": {"name": "r²SCAN+rVV10, with Bader's analysis of the density", "program": "our DFT code", "known_error": "In our tests on over 100 crystals, our DFT code's and VASP's mean charges of an element differed by 0.01 e in the median, and by about 0.3 e at most, in perchlorates, where our DFT code's match a calculation with all the electrons."}, "notes": ["Sites are numbered by element in the order of the structure's list, and are given only where an element's atoms differ by 0.05 e or more.", "A Bader charge is not an oxidation state: in a salt it's usually smaller, and in an alloy it also counts how the atoms share the space.", "Our own script averages the atoms' charges, and gives any maximum of the density on a bond between two like atoms of a non-metal or metalloid to those atoms.", "The values leave out spin–orbit coupling.", "The remaining notes are on the crystal's structure and ground state.", "Without spin–orbit coupling, the gap in r²SCAN+rVV10 of a halide of Tl or Pb is typically about 10% too narrow.", "With spin–orbit coupling a gap in r²SCAN+rVV10 is usually too narrow, so it needn't be nearer the real one than the gap without."], "structure": {"cell": {"a": 21.114, "b": 4.74, "c": 9.73, "beta": 105.45}, "sites": [["Rb", "4i", 0.3346, 0, 0.1705], ["Na", "2a", 0, 0, 0], ["Na", "4i", 0.3331, 0, 0.6669], ["Tl", "2c", 0, 0, 0.5], ["I", "4i", 0.1586, 0, 0.102], ["I", "4i", 0.1719, 0, 0.5598], ["I", "4i", 0.4914, 0, 0.7615]], "relaxed_in": "r²SCAN+rVV10", "starting_structure": "a calculated one from the Alexandria database"}, "values": {"mean_charges_e": {"Rb": 0.81, "Na": 0.87, "Tl": 0.59, "I": -0.8}, "charges_of_unlike_sites_e": {"I1": -0.84, "I2": -0.8, "I3": -0.77}, "mean_basin_volumes_Å3": {"Rb": 29.4, "Na": 10.6, "Tl": 34.8, "I": 57.2}}, "ground_state": {"method": "r²SCAN+rVV10", "program": "our DFT code", "energy_above_hull_meV_per_atom": 19, "magnetic_order": "none"}, "run_times": {"this_property": ["Our DFT code, r²SCAN+rVV10 single point with Bader charges (12 atoms, 96 k-points): 25 s on 16 vCPUs (Intel Xeon)."]}}